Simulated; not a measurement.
{"film": "amorphous InGaZnO₄ (cooled at 3 K/ps)", "defect": "one added H", "method": "Plane-wave PAW DFT in VASP 6.6.1, with the potentials In_d, Ga_d_GW, Zn, O and H, at 450 eV, in a periodic amorphous cell of about 72 metal atoms, made self-consistent at the one k-point (¼, ¼, ¼). Each run begins with a rough one in PBEsol, which in a charged cell gives a BRMIX warning, as it starts from neutral atoms. Every run is a single point at a structure that r²SCAN relaxed in our DFT code, in a cell that a learned potential had quenched. A defect's structure is a minimum from a search about one site. It needn't be the lowest there, nor its charge the stable one. The cell has one defect for about 100 O, and a uniform background cancels any charge. Its O are matched to the perfect film's by the least movement, which also names any vacant site, and a distance from the defect is from the nearest of that site and its H. r²SCAN and LAK are meta-GGAs, and HSE06 is a screened hybrid. A hyperfine coupling, as ESR or ENDOR sees it, is between the cell's one unpaired electron and a nucleus, with the atoms at rest, scalar relativity and no spin–orbit coupling. It has an isotropic (Fermi contact) part and a dipolar one, and its principal values include both. The core's polarisation is included for O, and left out for the metals. The nuclear g-factors are 5.586 for ¹H, −0.758 for ¹⁷O, 1.231 for ¹¹⁵In, 1.344 for ⁶⁹Ga and 0.350 for ⁶⁷Zn, from PySCF's table. An atom's spin is that within its own sphere, so the atoms' spins add up to less than one, and H's small sphere holds only about 37% of a neutral H atom's. The spread is the share of the atoms over which the spin lies, by the participation ratio of their spins' sizes. The pattern's standard deviation is that in field of all the ESR lines together, resolved splittings included, from the couplings of all the cell's In, Ga and H, taken as those isotopes, over all directions, at a g of 2 and in a much greater field. It isn't one line's width, and where one nucleus gives most of it, ESR may see separate lines. In, Ga and Zn count as bonded to O within 2.65, 2.35 and 2.5 Å, and to H within 2.45, 2.2 and 2.25, and H to O within 1.3. Sites with no such form, which can be most of them, give no value. Two sites that lead to one form count once, and a quantity is over those that have it in all its methods.", "film's_making": "The film is modelled by 8 cubic, periodic and stoichiometric cells of 168 atoms, with no surface and no hydrogen of their own. A learned potential cooled each from a melt, at 3 K/ps from 1,900 to 700 K, at no pressure. r²SCAN relaxed the cells to zero pressure, though a cube keeps a shear stress of about 1 GPa, and aged them: it put a vacancy (neutral, and +2) or a proton at each O, or a hydride beside each metal atom, relaxed, undid that and relaxed again, and kept any form that was over 0.04 eV lower with no O–O or metal–metal bond. A wider search can still find lower ones. A sputtered or ALD film isn't made so, and its structure may differ.", "known_errors": "Such a form is almost never the stable one, and many sites have none. Of about 2,100, 99% lay over the mean of the two neighbouring charges in HSE06, and a neutral H atom by 1.7 to 3.2 eV. In eight small radicals in r²SCAN, each element's largest principal values were on average within 3% of those of PySCF with all electrons. In another, whose spin lies in a p orbital of O, r²SCAN's isotropic part there was 50% too large, and HSE06's 4%. At a Zn with spin in its d shell, the core's term that is left out can exceed the isotropic coupling. In six defects' cells in r²SCAN, four k-points moved the largest isotropic coupling by at most 3%, though in three the gap closed, so a larger cell, which wasn't tried, might not hold the electron so. LAK's and HSE06's values are at r²SCAN's structure, and would differ at their own. No second code has repeated a film.", "lab_check": "Against the largest principal values at ten nuclei, of interstitial Zn in ZnSe, H in CaF₂, muonium in MgO and the radicals ZnH, GaO and InO, HSE06's median miss was 5%, with eight within 30%, which passes our bars of 15% and three quarters. r²SCAN's was 5%, and LAK's 6%. But the only Ga and In among them, in GaO and InO, were 46 and 68% too small in HSE06, 30 and 44% in r²SCAN, and 10 and 12% in LAK. We found no measured coupling of a vacancy, or in a film.", "summary_of": "Hyperfine couplings", "density_g/cm³": 5.88, "cells": 8, "the standard deviation of the whole ESR pattern at charge 0 (with a neutral H atom or a hole on O), in mT": {"values": 13, "how_many_of_those_are_of_a_form_that": {"relaxes to another structure in HSE06, and ionises": 7}, "mean": {"r²SCAN": 18.8, "LAK": 18.6, "HSE06": 19.9}, "standard_deviation": {"r²SCAN": 4.4, "LAK": 3.6, "HSE06": 3.7}, "least": {"LAK": 15.5}, "most": {"r²SCAN": 31.6, "LAK": 28.7, "HSE06": 30.2}}, "¹H's isotropic coupling at an H that isn't a hydroxyl's at charge 0 (with a neutral H atom or a hole on O), in MHz": {"values": 13, "how_many_of_those_are_of_a_form_that": {"relaxes to another structure in HSE06, and ionises": 7}, "mean": {"r²SCAN": 899, "LAK": 891, "HSE06": 971}, "standard_deviation": {"r²SCAN": 153, "LAK": 157, "HSE06": 134}, "mean_by_the_atom's_neighbours,_or_for_a_hydroxyl's_H_by_its_O's": {"GaZn (3 values)": {"r²SCAN": 887, "LAK": 876, "HSE06": 968}, "Zn (3 values)": {"r²SCAN": 984, "LAK": 983, "HSE06": 1036}, "Zn2 (5 values)": {"r²SCAN": 804, "LAK": 794, "HSE06": 893}}}, "⁶⁷Zn's isotropic coupling at the metal with the most spin at charge 0 (with a neutral H atom or a hole on O), in MHz": {"values": 12, "how_many_of_those_are_of_a_form_that": {"relaxes to another structure in HSE06, and ionises": 6}, "mean": {"r²SCAN": -48, "LAK": -49, "HSE06": -46}, "standard_deviation": {"r²SCAN": 16, "LAK": 15, "HSE06": 18}, "least": {"r²SCAN": -66, "HSE06": -73}, "most": {"r²SCAN": -13, "LAK": -17, "HSE06": -9}}}